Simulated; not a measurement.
{"material": "amorphous SiO₂/largely crystalline HfO₂ with an oxide layer of 75% B and 25% Ti", "family": "dipole layers between amorphous silica and largely crystalline hafnia", "design": {"dopant": "B", "codopant": "Ti", "share": 25}, "added_cations_1e14_per_cm2": {"B": 5.44, "Ti": 1.81}, "method": "Learned potentials made this structure. NEP89 quenched the two films, and PET-MAD relaxed them, and then, with every mass set to 25 u, melted the middle of the stack at 5000 K, held it at 3200 K for 4.5 ps, cooled it to 1400 K in 9 ps and then to 100 K, and relaxed it. r²SCAN at 500 eV (PAW, Γ point, dipole correction) then relaxed it for up to 12 steps, towards 0.12 eV/Å. Atoms tagged 0 stayed where the potentials put them, and those tagged 2 moved as one body. The undoped stacks' and crystalline oxides' values were calculated beforehand in the DFT code, with the same PAW files. A threshold shift is the vacuum step of a blank, which is the same stack with a layer of HfO₂, less this stack's.", "check_against_measurements": "This method missed its check: for six elements, differences between mean shifts were 0.32 V off, where 0.25 was allowed and predicting no change gives 0.44. That supports a large change's direction, and not its size. The other quantities are unchecked. No measured shift was compared for B. Measured with Ti alone, in other stacks: about +0.25 V for 1 nm of its oxide (Maeng et al., Applied Physics Letters 96, 082905, 2010).", "limits": "There is no silicon channel, gate metal or fixed charge, and the layer was put at the interface by hand. The potentials have no explicit long-range electrostatics. PET-MAD's energies favour large dipoles more than r²SCAN's do, so it probably exaggerates differences between layers. The slab's free faces can set its gap. The melt's height is fixed by an assumed volume for each oxide, which the added thickness mostly repeats.", "note": "This is one small glass. Its step scatters from glass to glass by 0.6 to 1.2 V, depending on the layer, so only the mean of many is a prediction. A state's shares are as the DFT code divides it among the atoms, and another division would give other shares.", "zero_of_the_shifts": "The blank only adds HfO₂ to HfO₂, which should shift nothing, yet its vacuum step lies 0.26 ± 0.05 V from that of the stack with no layer, for an unknown cause. So the zero of these shifts is unsure by about that much, and those from the blank were mostly more negative than the measured ones. This layer's mean shift is negative from the blank and positive from the stack with no layer, so the calculation doesn't show which way it moves a threshold.", "threshold_shift_of_all_cells_V": {"mean": -0.088, "standard_error": 0.072, "cells": 128, "mean_from_the_stack_with_no_layer": 0.177}, "r2SCAN": {"vacuum_step_hafnia_less_silica_eV": -1.081, "slab_gap_eV": 2.999, "highest_filled_state_shares": {"O": 0.95, "Si": 0.0, "Hf": 0.05, "Ti": 0.0, "B": 0.0}, "lowest_empty_state_shares": {"O": 0.19, "Si": 0.01, "Hf": 0.01, "Ti": 0.79, "B": 0.0}, "threshold_shift_V": -0.621, "largest_force_left_eV_per_angstrom": 0.092, "dopants": {"B": {"effective_coordination_number": 2.95, "oxygen_bond_angstrom": 1.363, "share_of_its_oxygens_on_Si": 0.38, "share_of_its_oxygens_on_Hf": 0.44}, "Ti": {"effective_coordination_number": 3.62, "oxygen_bond_angstrom": 1.825, "share_of_its_oxygens_on_Si": 0.22, "share_of_its_oxygens_on_Hf": 0.56}}, "Si_O_Si_bridges": 43, "oxygens_on_one_Si": 10, "O_O_bonds": 0}, "structure_from_the_learned_potentials": {"cell_angstrom": [10.5, 10.5, 29.0], "elements": "O O O O O Si Si Si Si O Si Si O O O O O O O O Si Si O O Si Si O O O O Si O O Si Si O O Si O O Si Si Si Si O Si O O O O O O Si Si O O O Si O O O O O Si O O O O O Si O O Hf O Hf Hf Hf Hf O O O O O O O O O O O Hf O O O O O O O O O O O O O O Hf Hf Hf O O O O O Hf Hf Hf O O O O O Hf Hf Hf Hf Hf Hf O Hf O Hf Hf O O O O O Hf Hf O O Hf O O O Ti O O O O B O O B O O O O B B O B Ti O B O", "tags": "011010011110010011100101011000111100001111111011100001110000000000111001221111211121211221222121121212211212212121211212122122221122111121222112111111111111111111111", "positions_angstrom": [[1.5, 6.109, 8.755], [9.676, 1.798, 12.242], [10.0, 9.718, 11.971], [9.453, 1.032, 5.428], [2.234, 7.923, 14.69], [4.208, 8.184, 6.434], [9.647, 2.476, 6.223], [0.039, 4.17, 14.606], [10.28, 8.159, 11.717], [3.672, 9.113, 10.473], [8.158, 4.744, 9.612], [3.072, 6.487, 8.622], [7.533, 4.379, 8.125], [9.914, 4.294, 13.079], [8.498, 3.562, 5.81], [2.8, 2.696, 7.747], [2.147, 1.369, 10.003], [0.951, 3.33, 11.219], [5.55, 7.411, 11.517], [9.347, 2.106, 7.786], [7.524, 4.675, 6.538], [9.914, 3.325, 11.771], [7.769, 8.031, 7.867], [3.576, 2.991, 11.433], [6.704, 9.218, 7.897], [0.069, 6.742, 9.061], [8.945, 7.274, 11.956], [3.265, 4.152, 5.663], [8.193, 6.123, 6.154], [9.105, 8.671, 5.627], [2.146, 2.239, 11.362], [5.584, 0.33, 13.876], [9.121, 0.583, 9.937], [6.182, 0.884, 12.474], [9.963, 10.041, 5.94], [0.976, 9.902, 5.42], [5.645, 8.907, 6.712], [2.952, 1.328, 8.612], [5.213, 0.409, 11.307], [9.393, 3.793, 15.642], [6.212, 5.943, 11.707], [3.983, 7.694, 11.194], [9.101, 0.474, 11.547], [4.701, 3.405, 12.497], [9.459, 5.676, 9.488], [2.338, 2.895, 6.191], [7.624, 0.28, 12.154], [3.545, 6.548, 10.158], [6.907, 5.451, 10.343], [3.351, 7.867, 7.787], [0.69, 3.065, 6.059], [9.98, 10.101, 7.562], [4.397, 5.188, 6.301], [4.832, 10.13, 9.976], [5.968, 9.192, 9.333], [5.048, 4.926, 12.174], [5.934, 4.643, 6.098], [2.359, 10.478, 6.035], [3.961, 5.355, 7.87], [3.424, 9.337, 5.613], [2.252, 0.192, 7.668], [2.692, 1.472, 5.441], [4.458, 0.77, 8.876], [8.807, 7.499, 6.76], [10.143, 7.243, 7.623], [4.354, 6.725, 5.686], [0.205, 7.902, 10.178], [8.758, 3.609, 10.643], [6.057, 2.506, 12.47], [9.003, 0.622, 8.343], [7.481, 0.161, 7.914], [3.262, 7.646, 12.624], [3.883, 4.986, 23.151], [5.033, 3.234, 23.576], [8.085, 8.496, 19.515], [7.701, 4.955, 19.446], [2.132, 6.575, 16.089], [5.85, 10.416, 18.092], [10.283, 3.244, 23.58], [4.621, 3.068, 16.32], [4.466, 8.868, 18.5], [1.38, 3.225, 19.923], [2.591, 3.242, 23.526], [6.862, 1.713, 17.58], [5.353, 4.986, 21.762], [9.181, 6.764, 16.862], [1.363, 5.506, 17.738], [5.352, 8.487, 21.759], [10.279, 10.243, 23.575], [0.581, 10.232, 17.175], [7.837, 10.242, 23.525], [7.879, 8.491, 21.568], [5.354, 1.489, 21.757], [8.845, 3.885, 18.362], [2.588, 10.239, 23.522], [1.24, 0.201, 15.247], [0.986, 5.446, 14.971], [2.632, 1.494, 21.567], [2.075, 1.272, 12.677], [2.63, 8.493, 21.563], [5.348, 10.216, 16.14], [5.03, 10.238, 23.572], [5.028, 6.736, 23.574], [9.887, 1.124, 17.762], [5.454, 3.084, 18.216], [1.218, 10.244, 22.049], [5.474, 7.012, 18.071], [7.881, 4.99, 21.57], [10.279, 6.74, 23.576], [1.835, 10.185, 19.807], [7.836, 6.744, 23.525], [9.06, 6.578, 19.668], [6.471, 3.238, 22.05], [8.735, 2.43, 16.954], [1.221, 3.244, 22.051], [4.114, 6.225, 16.348], [6.581, 6.903, 19.814], [7.883, 1.493, 21.569], [9.876, 8.9, 18.643], [7.84, 3.242, 23.527], [2.389, 4.961, 19.43], [3.88, 8.487, 23.148], [9.131, 8.491, 23.153], [10.473, 6.95, 18.37], [6.467, 6.738, 22.051], [9.134, 4.99, 23.154], [2.586, 6.743, 23.518], [3.886, 1.488, 23.151], [1.376, 6.848, 19.955], [2.593, 1.63, 19.323], [6.469, 10.239, 22.05], [0.102, 8.493, 21.763], [4.048, 3.12, 14.015], [6.502, 3.387, 19.948], [7.297, 9.553, 14.965], [9.34, 9.402, 15.968], [9.134, 1.493, 23.154], [2.748, 8.4, 19.421], [0.104, 1.497, 21.763], [2.632, 4.988, 21.565], [1.216, 6.742, 22.047], [8.697, 7.164, 14.321], [4.566, 1.224, 18.877], [0.102, 4.992, 21.761], [2.119, 1.496, 14.486], [3.781, 6.508, 19.123], [2.056, 1.021, 17.566], [1.648, 8.164, 17.529], [6.838, 10.065, 19.844], [8.448, 10.291, 15.395], [3.63, 3.547, 18.884], [6.282, 6.864, 15.955], [8.32, 6.806, 13.072], [8.484, 1.103, 15.347], [7.042, 8.505, 17.732], [1.128, 2.924, 14.641], [5.425, 4.822, 14.925], [6.035, 10.218, 15.007], [4.694, 3.653, 15.145], [7.246, 5.992, 12.94], [2.118, 7.792, 13.347], [8.109, 7.767, 15.896], [6.176, 5.052, 17.996], [5.316, 5.948, 15.653], [0.905, 7.71, 12.75]]}, "structure_after_r2SCAN": {"cell_angstrom": [10.5, 10.5, 29.0], "elements": "O O O O O Si Si Si Si O Si Si O O O O O O O O Si Si O O Si Si O O O O Si O O Si Si O O Si O O Si Si Si Si O Si O O O O O O Si Si O O O Si O O O O O Si O O O O O Si O O Hf O Hf Hf Hf Hf O O O O O O O O O O O Hf O O O O O O O O O O O O O O Hf Hf Hf O O O O O Hf Hf Hf O O O O O Hf Hf Hf Hf Hf Hf O Hf O Hf Hf O O O O O Hf Hf O O Hf O O O Ti O O O O B O O B O O O O B B O B Ti O B O", "tags": "011010011110010011100101011000111100001111111011100001110000000000111001221111211121211221222121121212211212212121211212122122221122111121222112111111111111111111111", "positions_angstrom": [[1.5, 6.109, 8.755], [9.692, 1.862, 12.242], [10.019, 9.787, 11.951], [9.453, 1.032, 5.428], [2.173, 8.109, 14.647], [4.208, 8.184, 6.434], [9.647, 2.476, 6.223], [0.055, 4.322, 14.588], [10.27, 8.225, 11.686], [3.672, 9.151, 10.499], [8.159, 4.772, 9.609], [3.072, 6.487, 8.622], [7.533, 4.379, 8.125], [9.936, 4.384, 13.056], [8.498, 3.562, 5.81], [2.8, 2.696, 7.747], [2.154, 1.391, 10.01], [0.954, 3.381, 11.196], [5.553, 7.466, 11.514], [9.347, 2.106, 7.786], [7.524, 4.675, 6.538], [9.923, 3.388, 11.768], [7.769, 8.031, 7.867], [3.582, 3.039, 11.411], [6.704, 9.218, 7.897], [0.074, 6.756, 9.061], [8.922, 7.371, 11.941], [3.265, 4.152, 5.663], [8.193, 6.123, 6.154], [9.105, 8.671, 5.627], [2.15, 2.292, 11.353], [5.477, 0.472, 13.851], [9.083, 0.62, 9.945], [6.176, 0.958, 12.468], [9.963, 10.041, 5.94], [0.976, 9.902, 5.42], [5.645, 8.907, 6.712], [2.952, 1.328, 8.612], [5.276, 0.436, 11.273], [9.408, 3.971, 15.631], [6.227, 6.003, 11.691], [3.981, 7.721, 11.2], [9.099, 0.537, 11.56], [4.705, 3.477, 12.467], [9.467, 5.69, 9.489], [2.338, 2.895, 6.191], [7.641, 0.355, 12.229], [3.548, 6.58, 10.156], [6.92, 5.515, 10.324], [3.351, 7.867, 7.787], [0.69, 3.065, 6.059], [9.98, 10.101, 7.562], [4.397, 5.188, 6.301], [4.842, 10.137, 9.974], [5.96, 9.181, 9.327], [5.059, 4.988, 12.128], [5.934, 4.643, 6.098], [2.359, 10.478, 6.035], [3.961, 5.355, 7.87], [3.424, 9.337, 5.613], [2.252, 0.192, 7.668], [2.692, 1.472, 5.441], [4.458, 0.77, 8.876], [8.807, 7.499, 6.76], [10.143, 7.243, 7.623], [4.354, 6.725, 5.686], [0.189, 7.944, 10.148], [8.749, 3.646, 10.651], [6.059, 2.578, 12.426], [9.003, 0.622, 8.343], [7.481, 0.161, 7.914], [3.261, 7.668, 12.633], [3.748, 5.258, 23.166], [4.898, 3.507, 23.59], [7.947, 8.766, 19.529], [7.553, 5.22, 19.454], [2.019, 6.823, 16.097], [5.715, 10.691, 18.106], [10.148, 3.516, 23.594], [4.528, 3.355, 16.313], [4.333, 9.138, 18.52], [1.252, 3.504, 19.937], [2.456, 3.514, 23.541], [6.728, 1.973, 17.592], [5.219, 5.258, 21.777], [9.1, 7.042, 16.818], [1.238, 5.774, 17.749], [5.218, 8.76, 21.774], [10.145, 10.516, 23.589], [0.459, 10.485, 17.204], [7.703, 10.514, 23.54], [7.745, 8.764, 21.583], [5.219, 1.761, 21.772], [8.687, 4.172, 18.342], [2.454, 10.511, 23.537], [1.169, 0.383, 15.274], [0.96, 5.628, 14.954], [2.498, 1.766, 21.582], [2.075, 1.366, 12.697], [2.496, 8.765, 21.577], [5.158, 10.475, 16.143], [4.895, 10.51, 23.587], [4.893, 7.008, 23.589], [9.744, 1.382, 17.753], [5.325, 3.352, 18.219], [1.084, 10.516, 22.064], [5.335, 7.285, 18.088], [7.747, 5.262, 21.585], [10.144, 7.013, 23.59], [1.704, 10.45, 19.814], [7.702, 7.017, 23.54], [8.918, 6.843, 19.648], [6.337, 3.51, 22.065], [8.614, 2.696, 16.957], [1.087, 3.517, 22.066], [3.994, 6.501, 16.374], [6.442, 7.182, 19.832], [7.748, 1.766, 21.584], [9.746, 9.163, 18.659], [7.705, 3.514, 23.542], [2.26, 5.229, 19.438], [3.746, 8.759, 23.163], [8.996, 8.763, 23.168], [10.339, 7.218, 18.371], [6.333, 7.01, 22.065], [9.0, 5.263, 23.169], [2.452, 7.015, 23.533], [3.751, 1.76, 23.165], [1.235, 7.118, 19.964], [2.463, 1.911, 19.337], [6.335, 10.512, 22.064], [-0.032, 8.765, 21.778], [4.062, 3.274, 13.991], [6.358, 3.66, 19.96], [7.158, 9.805, 15.05], [9.223, 9.684, 15.989], [9.0, 1.765, 23.169], [2.615, 8.667, 19.436], [-0.03, 1.769, 21.778], [2.497, 5.26, 21.58], [1.082, 7.014, 22.062], [8.525, 7.472, 14.285], [4.43, 1.494, 18.885], [-0.032, 5.264, 21.776], [2.096, 1.626, 14.501], [3.653, 6.778, 19.15], [1.903, 1.313, 17.588], [1.521, 8.433, 17.529], [6.7, 10.333, 19.849], [8.312, 10.561, 15.431], [3.493, 3.816, 18.873], [6.161, 7.126, 15.956], [8.256, 6.968, 13.058], [8.326, 1.373, 15.354], [6.925, 8.762, 17.738], [1.174, 3.104, 14.632], [5.262, 5.12, 14.892], [5.887, 10.44, 15.036], [4.614, 3.909, 15.118], [7.253, 6.063, 12.93], [2.099, 7.876, 13.314], [7.977, 8.032, 15.895], [6.042, 5.329, 18.012], [5.18, 6.226, 15.654], [0.904, 7.743, 12.691]]}, "run_times": ["melt and quench of 2 cells with the learned potential PET-MAD, 64 runs (165 atoms): 2,406 to 5,073 s each on 4 vCPUs (AMD EPYC, Intel Xeon).", "r²SCAN relaxation, 128 runs (165 atoms): 118 to 1,093 s each on 16 vCPUs (AMD EPYC, Intel Xeon).", "HSE06 single point, 4 runs (165 atoms): 463 to 652 s each on 16 vCPUs (AMD EPYC, Intel Xeon)."]}